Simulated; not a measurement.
{"formula": "CeAc2NiO6", "space_group": "C2/m", "property": "electric field gradients and quadrupole couplings", "method": {"name": "r²SCAN+U (U = 1 eV on Ce and 2.4 eV on Ni)", "program": "our DFT code", "known_error": "In our tests on 74 crystals, none a known magnet or with a U, 83 quadrupole couplings lay typically 10% from the measured ones, but small ones can be far off, and in four salts with nearly degenerate d orbitals Fe's Mössbauer splittings were mostly 1.6 to 3 times too large."}, "notes": ["The gradients are for atoms at rest. Vzz is the tensor's principal value of largest size. A coupling is the size of eQVzz/h, for the isotope's tabulated quadrupole moment Q (Stone, IAEA, INDC(NDS)-0833, 2021). A site's number counts its element's sites in the structure's order.", "Spin–orbit coupling is left out, which can move the gradients at and beside Ce. In our tests it moved some heavy elements' by next to nothing, and Bi's in Bi₂Se₃ by over half.", "The gradient at Ni is less sure than the known error says. In our repeats of gradients over 0.3 × 10²¹ V/m² that passed our other checks, our DFT code's and VASP's sizes differed by over a quarter at 17 of 48 sites of Ni and 12 of 44 of Ir, against 4% of all others.", "We haven't compared a gradient at Ac with measurement, so the known error doesn't cover it.", "The gradients are those of the magnetic state, whose order, uneven filling of the orbitals or slight distortion can give a site a gradient or an asymmetry that the structure's symmetry forbids. Where it makes a site's atoms differ, the largest is given. An NQR line leaves out the hyperfine field of that order, which would split it.", "The remaining notes are on the crystal's structure and ground state.", "In our tests on oxides of divalent Mn or Ni, the gap in r²SCAN with a U was mostly too narrow, by up to 1.8 eV.", "r²SCAN+U can choose the wrong magnetic order, or give one to a crystal that really has none."], "caution": "Some of these results are doubtful; see the notes after them.", "values": {"sites": {"Ce": {"Vzz_1e21_V_per_m2": null}, "Ni": {"Vzz_1e21_V_per_m2": 3.27, "asymmetry": 0.01, "isotope": "61Ni", "quadrupole_coupling_size_MHz": 12.8, "highest_NQR_line_MHz": 6.41}, "Ac": {"Vzz_1e21_V_per_m2": -27.7, "asymmetry": 0.98}, "O1": {"Vzz_1e21_V_per_m2": -2.42, "asymmetry": 0.01, "Vzz_axis": "at 81° to its shortest bond (to Ni)", "isotope": "17O", "quadrupole_coupling_size_MHz": 1.5, "highest_NQR_line_MHz": 0.45}, "O2": {"Vzz_1e21_V_per_m2": 1.31, "asymmetry": 0.99, "isotope": "17O", "quadrupole_coupling_size_MHz": 0.813, "highest_NQR_line_MHz": 0.215}}}, "structure": {"cell": {"a": 10.181, "b": 5.833, "c": 5.994, "beta": 123.82}, "sites": [["Ce", "2a", 0, 0, 0], ["Ni", "2d", 0, 0.5, 0.5], ["Ac", "4i", 0.2435, 0, 0.7257], ["O", "4i", 0.2555, 0, 0.1539], ["O", "8j", 0.0594, 0.2544, 0.3204]], "relaxed_in": "r²SCAN+U (U = 1 eV on Ce and 2.4 eV on Ni)", "starting_structure": "a calculated one from the Alexandria database"}, "ground_state": {"method": "r²SCAN+U", "program": "our DFT code", "energy_above_hull_meV_per_atom": 92, "magnetic_order": "antiferromagnetic"}, "notes_on_the_results": {"notes": ["In 10²¹ V/m², Vzz comes out as −14.2 (asymmetry 0.52) at Ce. That isn't given as a value, since the f shell may be partly filled, and this calculation can't be relied on for which of its orbitals are filled.", "By Löwdin's projections, O1's p orbital along the axis of Vzz holds 1.65 electrons, and the two across it 1.63 each on average; O2's p orbital along the axis of Vzz holds 1.63 electrons, and the two across it 1.64 each on average. These counts move charge from anions to cations, so they compare only between sites with like neighbours, and to about 0.03 electron. In our tests an imbalance of under 0.2 electron followed the gradient poorly.", "Where the asymmetry is near 1, Vzz's sign and axis say little."]}, "run_times": {"this_property": ["Our DFT code, r²SCAN+U single point with electric field gradients (20 atoms, 140 k-points, spin-polarised): 37 s on 16 vCPUs (Intel Xeon).", "Our DFT code, r²SCAN+U single point (20 atoms, 140 k-points, spin-polarised): 33 s on 16 vCPUs (Intel Xeon).", "Together these used 19 vCPU-minutes."]}}